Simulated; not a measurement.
{"formula": "HfTi4Nb2", "space_group": "R-3m", "property": "plasma frequency and Fermi velocity", "method": {"name": "r²SCAN", "program": "The DFT code and BoltzTraP2 26.3.1", "known_error": "In our tests on 28 metals, its plasma frequencies missed the measured ones by 13% in the median and were mostly too high, most of all in the magnets Fe and FeSn, at 1.7 and 2.6 times the measured."}, "notes": ["BoltzTraP2 interpolated the bands from 1909 irreducible k-points. The sums over the Fermi surface are at 300 K, without spin–orbit coupling. The plasma frequency is Drude's, unscreened. All electrons are taken to have one mean free path λ, which isn't calculated. Correlations that make electrons heavier are left out.", "These are the figures of the magnetic order that is given, and can change much with that order.", "The remaining notes are on the crystal's structure and ground state.", "r²SCAN can give a metal moments that are too large, or that the real one lacks, and can choose the wrong order."], "structure": {"cell": {"a": 4.672, "c": 20.427}, "sites": [["Hf", "3a", 0, 0, 0], ["Ti", "6c", 0, 0, 0.2833], ["Ti", "6c", 0, 0, 0.4289], ["Nb", "6c", 0, 0, 0.1473]], "relaxed_in": "r²SCAN", "starting_structure": "a calculated one from the Alexandria database"}, "values": {"plasma_frequency_eV": 2.67, "rms_fermi_velocity_1e5_m_per_s": 2.17, "resistivity_times_mean_free_path_1e-16_ohm_m2": 16.4, "lowest_plasma_frequency_eV": 2.52, "highest_plasma_frequency_eV": 2.74, "resistivity_times_mean_free_path_along_best_axis_1e-16_ohm_m2": 15.2, "resistivity_times_mean_free_path_along_worst_axis_1e-16_ohm_m2": 19.3}, "ground_state": {"method": "r²SCAN", "program": "dft", "energy_above_hull_meV_per_atom": 81, "magnetic_order": "antiferromagnetic"}, "notes_on_the_results": {"notes": ["The plasma frequency is 2.74 eV in the ab plane and 2.52 along c, with a root mean square of 2.67. On their own k-mesh, these sums have 1.07 states per eV and atom at the Fermi level.", "The resistivity times λ is 15.2 × 10⁻¹⁶ Ω m² in the ab plane and 19.3 along c, with a harmonic mean of 16.4."]}, "run_times": {"this_property": ["r²SCAN single point with band energies, 13 runs (14 atoms, 432 k-points, spin-polarised): from 21 s (bands at 88 k-points) to 84 s (bands at 478 k-points) on 16 vCPUs, summing to 12 min.", "BoltzTraP2, band interpolation and Boltzmann transport, 5 runs (14 atoms, 32 bands): from 5 s (48 irreducible k-points) to 37 s (1,909 irreducible k-points) on 4 vCPUs (AMD EPYC), summing to 69 s.", "Together these used 3.2 vCPU-hours."]}}